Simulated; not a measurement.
{"formula": "Rh3Te4", "space_group": "C2/m", "property": "shifts of the vibrations at Γ with pressure", "method": {"name": "harmonic modes at Γ, from force constants by perturbation theory in r²SCAN, in cells with 2% less and more volume, with the shape and atoms relaxed", "program": "The DFT code, with our own scripts for the modes and their slopes", "known_error": "In our only test on a metal, Sb, the slope was nearly twice the measured one, while in 14 insulators without moments, half of 62 measured slopes, all under 10 cm⁻¹ per GPa, were met within 0.4."}, "notes": ["A Grüneisen parameter is −d ln ν/d ln V, and a slope is that times the frequency over the bulk modulus, both at zero pressure and 0 K.", "In our tests, two codes' Grüneisen parameters differed by up to 0.15 for lines above 170 cm⁻¹, and mostly by up to 0.4 for those from 90 to 150, and none under 90 was compared. For a line near 90 cm⁻¹ that pressure softens fast, they were −5.9 and −4.4.", "In our tests on 20 non-magnetic metals in r²SCAN, 1.5 times the k-points along each axis changed the highest line's Grüneisen parameter by 3% or less in 18, and by 10 and 14% in the other two.", "The cell's angles change too, so the axes' changes needn't add up to the volume's.", "The k-points can move a metal's low modes far: in our tests a denser mesh raised one by half in one metal, and made a large imaginary one real in another.", "The values leave out spin–orbit coupling."], "caution": "Some of these results are doubtful; see the notes after them.", "structure": {"cell": {"a": 13.037, "b": 3.973, "c": 6.873, "beta": 119.13}, "sites": [["Rh", "2a", 0, 0, 0], ["Rh", "4i", 0.2648, 0, 0.2817], ["Te", "4i", 0.1217, 0, 0.4532], ["Te", "4i", 0.3661, 0, 0.021]], "relaxed_in": "r²SCAN", "starting_structure": "a calculated one from the Materials Project"}, "values": {"highest_mode_slope_cm-1_per_GPa": 2.9, "highest_mode_gruneisen_parameter": 1.33, "least_gruneisen_parameter_of_modes_from_50_cm-1": -1.0, "modes": [{"frequency_cm-1": 74, "symmetry": "Bg", "allowed_in": "Raman", "gruneisen_parameter": -1.0, "slope_cm-1_per_GPa": -0.8, "kinetic_energy_and_motion": "Te 53%, Rh 47%"}, {"frequency_cm-1": 78, "symmetry": "Au", "allowed_in": "infrared", "gruneisen_parameter": 0.9, "slope_cm-1_per_GPa": 0.8, "kinetic_energy_and_motion": "Te 52%, Rh 48%"}, {"frequency_cm-1": 82, "symmetry": "Ag", "allowed_in": "Raman", "gruneisen_parameter": 0.8, "slope_cm-1_per_GPa": 0.8, "kinetic_energy_and_motion": "Te 72%, Rh 28%"}, {"frequency_cm-1": 90, "symmetry": "Bu", "allowed_in": "infrared", "gruneisen_parameter": 2.1, "slope_cm-1_per_GPa": 2.2, "kinetic_energy_and_motion": "Te 58%, Rh 42%"}, {"frequency_cm-1": 116, "symmetry": "Bu", "allowed_in": "infrared", "gruneisen_parameter": 2.7, "slope_cm-1_per_GPa": 3.5, "kinetic_energy_and_motion": "Rh 83%, Te 17%"}, {"frequency_cm-1": 116, "symmetry": "Ag", "allowed_in": "Raman", "gruneisen_parameter": 2.3, "slope_cm-1_per_GPa": 3.0, "kinetic_energy_and_motion": "Te 78%, Rh 22%"}, {"frequency_cm-1": 127, "symmetry": "Ag", "allowed_in": "Raman", "gruneisen_parameter": 1.0, "slope_cm-1_per_GPa": 1.4, "kinetic_energy_and_motion": "Te 81%, Rh 19%"}, {"frequency_cm-1": 128, "symmetry": "Bg", "allowed_in": "Raman", "gruneisen_parameter": 2.3, "slope_cm-1_per_GPa": 3.3, "kinetic_energy_and_motion": "Te 99%"}, {"frequency_cm-1": 131, "symmetry": "Bu", "allowed_in": "infrared", "gruneisen_parameter": 2.7, "slope_cm-1_per_GPa": 4.0, "kinetic_energy_and_motion": "Te 51%, Rh 49%"}, {"frequency_cm-1": 152, "symmetry": "Au", "allowed_in": "infrared", "gruneisen_parameter": 2.8, "slope_cm-1_per_GPa": 4.8, "kinetic_energy_and_motion": "Rh 60%, Te 40%; stretches Rh–Te"}, {"frequency_cm-1": 154, "symmetry": "Bu", "allowed_in": "infrared", "gruneisen_parameter": 1.0, "slope_cm-1_per_GPa": 1.7, "kinetic_energy_and_motion": "Rh 70%, Te 30%"}, {"frequency_cm-1": 156, "symmetry": "Ag", "allowed_in": "Raman", "gruneisen_parameter": 1.4, "slope_cm-1_per_GPa": 2.5, "kinetic_energy_and_motion": "Te 77%, Rh 23%"}, {"frequency_cm-1": 175, "symmetry": "Bu", "allowed_in": "infrared", "gruneisen_parameter": 1.84, "slope_cm-1_per_GPa": 3.6, "kinetic_energy_and_motion": "Te 80%, Rh 20%"}, {"frequency_cm-1": 179, "symmetry": "Ag", "allowed_in": "Raman", "gruneisen_parameter": 1.38, "slope_cm-1_per_GPa": 2.8, "kinetic_energy_and_motion": "Rh 73%, Te 27%; stretches Rh–Te"}, {"frequency_cm-1": 179, "symmetry": "Bg", "allowed_in": "Raman", "gruneisen_parameter": 1.33, "slope_cm-1_per_GPa": 2.7, "kinetic_energy_and_motion": "Rh 52%, Te 48%; stretches Rh–Te"}, {"frequency_cm-1": 185, "symmetry": "Au", "allowed_in": "infrared", "gruneisen_parameter": 1.38, "slope_cm-1_per_GPa": 2.9, "kinetic_energy_and_motion": "Rh 55%, Te 45%; stretches Rh–Te"}, {"frequency_cm-1": 187, "symmetry": "Bu", "allowed_in": "infrared", "gruneisen_parameter": 1.72, "slope_cm-1_per_GPa": 3.6, "kinetic_energy_and_motion": "Rh 60%, Te 40%; stretches Rh–Te"}, {"frequency_cm-1": 194, "symmetry": "Ag", "allowed_in": "Raman", "gruneisen_parameter": 1.33, "slope_cm-1_per_GPa": 2.9, "kinetic_energy_and_motion": "Te 65%, Rh 35%"}], "bulk_modulus_GPa": 89, "percent_change_of_axes_for_1_percent_of_volume": {"a": 0.51, "b": 0.16, "c": 0.33}}, "ground_state": {"method": "r²SCAN", "program": "dft", "energy_above_hull_meV_per_atom": 0, "magnetic_order": "none"}, "notes_on_the_results": {"notes": ["If it's really a metal, free electrons largely hide the infrared lines.", "A separate calculation of its harmonic spectrum, by frozen waves, found no imaginary mode at its own wavevectors."]}, "run_times": {"this_property": ["r²SCAN relaxation in a fixed cell, 7 runs (7 atoms, 560 k-points): from 15 s (3 steps) to 47 s (4 steps) on 16 vCPUs (Intel Xeon), summing to 3.3 min.", "r²SCAN DFPT Γ-point phonons with their ground state, 3 runs (7 atoms, 560 k-points): 9.8 to 15 min each on 16 vCPUs (AMD EPYC), summing to 40 min.", "Together these used 11 vCPU-hours."]}}